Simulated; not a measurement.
{"formula": "Nd4Rh4Ge3", "space_group": "C2/c", "property": "relaxed structure and formation energy", "method": {"name": "r²SCAN", "program": "our DFT code", "known_error": "On compounds of trivalent lanthanides with 4f in the core in our tests, it missed measured volumes by 1.5% and five formation enthalpies by 0.1 eV per atom on average. Its competing phases and elements may have used any of our builds. Put on one zero, their energies agreed within 0.13 meV per atom in nine of ten, but about one magnetic run in fifty ended in another state."}, "notes": ["A learned potential took the relaxation's first steps, and DFT finished it. No distortion of lower symmetry was looked for, except any that an order of spins or orbitals brings, so the crystal may be unstable against one.", "The hull is built from a list of measured and predicted phases of these elements, in the same method. Most of those were relaxed by a learned potential and then loosely by DFT, which in a few left the potential's cell as it was.", "The states at the Fermi level are averaged over about 0.1 eV.", "A label such as Nd1 counts that element's sites, in the structure's order.", "The formation energy is relative to double hcp Nd, fcc Rh and diamond Ge.", "Our list of phases has no other structure of this formula, so none was compared.", "Nd is calculated as trivalent, with its 4f electrons held in the core, so their moment and levels are left out. Its PAW file is pslibrary's, regenerated with an added f projector that was set by agreement with VASP.", "Holding 4f in the core leaves false steps in formation energy from one lanthanide to the next. The energy above the hull mostly cancels these steps. A frozen 4f shell overstates the lanthanides' contraction."], "values": {"formation_energy_eV_per_atom": -0.95, "energy_above_hull_meV_per_atom": 0, "band_gap_eV": 0.0, "states_at_fermi_level_per_eV_per_atom": 0.43, "unenhanced_sommerfeld_coefficient_mJ_per_K2_per_mol_of_atoms": 1.01, "density_g_per_cm3": 8.85, "volume_Å3_per_atom": 20.57, "magnetic_order_without_4f_moments": "none", "dimensions_of_bonding": 3, "is_polar": false, "nearest_neighbours_Å": {"Rh–Ge": 2.48, "Nd–Rh": 2.9}, "neighbours": {"Nd1": "5 Rh at 2.90 to 3.14 Å, 5 Ge at 3.06 to 3.39 Å and 5 Nd at 3.49 to 3.82 Å", "Nd2": "7 Rh at 3.01 to 3.42 Å, 5 Ge at 3.09 to 3.49 Å and 4 Nd at 3.53 to 3.82 Å", "Rh1": "3 Ge (2 at 2.62 and 1 at 2.64 Å), 6 Nd at 2.90 to 3.14 Å and 1 Rh at 2.96 Å", "Rh2": "3 Ge (1 at 2.48 and 2 at 2.50 Å), 1 Rh at 3.00 Å and 6 Nd at 3.01 to 3.42 Å [2 more Rh at 3.41 Å]", "Ge1": "4 Rh at 2.62 Å and 8 Nd at 3.32 to 3.39 Å [distorted icosahedron]", "Ge2": "4 Rh (1 at 2.48, 2 at 2.50 and 1 at 2.64 Å) and 5 Nd at 3.06 to 3.16 Å [1 more Nd at 3.49 Å]"}, "lowest_mixture_of_other_formulas": [{"formula": "Nd3Rh2Ge2", "space_group": "Pbcm", "share_of_atoms": 0.636, "formation_energy_eV_per_atom": -0.928, "structure_is_from": "the Materials Project"}, {"formula": "NdRh2Ge", "space_group": "Cmcm", "share_of_atoms": 0.364, "formation_energy_eV_per_atom": -0.908, "structure_is_from": "OQMD"}], "energy_above_that_mixture_meV_per_atom": -29}, "structure": {"cell": {"a": 21.118, "b": 5.694, "c": 8.011, "beta": 110.02}, "sites": [["Nd", "8f", 0.067, 0.1463, 0.1696], ["Nd", "8f", 0.1703, 0.3854, 0.8988], ["Rh", "8f", 0.0619, 0.3649, 0.5176], ["Rh", "8f", 0.2208, 0.1489, 0.3165], ["Ge", "4e", 0, 0.6425, 0.25], ["Ge", "8f", 0.1724, 0.12, 0.5605]], "relaxed_in": "r²SCAN", "before_relaxation": {"source": "a calculated one from the Materials Project", "space_group": "C2/c", "cell": {"a": 21.122, "b": 5.697, "c": 8.005, "beta": 110.04}, "sites": [["Nd", "8f", 0.0671, 0.1474, 0.1693], ["Nd", "8f", 0.1705, 0.3857, 0.8985], ["Rh", "8f", 0.0619, 0.3648, 0.517], ["Rh", "8f", 0.2207, 0.1494, 0.316], ["Ge", "4e", 0, 0.6434, 0.25], ["Ge", "8f", 0.1724, 0.1196, 0.5602]]}}, "notes_on_the_results": {"notes": ["The relaxed crystal is itself among the listed phases, one from the Materials Project, and the Materials Project or the COD lists a sample in its space group.", "No lower state came from starting with parallel or opposed spins."]}, "run_times": {"relaxation_and_ground_state": ["The learned potential PET-OMat, first guess at the structure, which DFT may not use (22 atoms): 10 s on 4 vCPUs (AMD EPYC).", "Our DFT code, r²SCAN single point (22 atoms, 24 k-points, spin-polarised): 55 s on 4 vCPUs (AMD EPYC).", "Our DFT code, r²SCAN single point, 12 runs: from 11 s (22 atoms, 72 k-points, light settings) to 52 s (44 atoms, 36 k-points, spin-polarised, light settings) on 16 vCPUs (AMD EPYC), summing to 5.0 min.", "Our DFT code, r²SCAN relaxation (22 atoms, 96 k-points, 5 steps): 28 s on 16 vCPUs (AMD EPYC).", "Our DFT code, r²SCAN single point with band energies (22 atoms, 135 k-points, bands at 157 k-points): 53 s on 16 vCPUs (AMD EPYC).", "Together these used 1.8 vCPU-hours."]}}